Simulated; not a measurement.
{"formula": "Rb2LiScBr6", "space_group": "Fm-3m", "property": "relaxed structure and formation energy", "method": {"name": "r²SCAN+rVV10", "program": "dft"}, "notes": ["A learned potential took the relaxation's first steps, and DFT finished it. No distortion of lower symmetry was looked for, except any that an order of spins or orbitals brings, so the crystal may be unstable against one.", "The hull is built from a list of measured and predicted phases of these elements, in the same method. Most of those were relaxed by a learned potential and then loosely by DFT, which in a few left the potential's cell as it was.", "In our tests the cohesive energies of 22 transition metals missed by 0.4 eV per atom on average, and a compound carries its elements' errors in proportion.", "The formation energy is relative to bcc Rb, bcc Li, hcp Sc (ferromagnetic in r²SCAN+rVV10, unlike the real metal; the moments lower that metal by about 40 meV per Sc atom) and solid Br₂.", "The gap of a halide in r²SCAN+rVV10 is typically 25 to 35% too narrow, by our tests."], "values": {"formation_energy_eV_per_atom": -1.966, "energy_above_hull_meV_per_atom": 0, "cohesive_energy_eV_per_atom": 3.6, "band_gap_eV": 3.38, "gap_is_direct": true, "least_direct_gap_eV": 3.38, "density_g_per_cm3": 3.9, "volume_Å3_per_atom": 29.92, "magnetic_order": "none", "dimensions_of_bonding": 3, "is_polar": false, "nearest_neighbours_Å": {"Sc–Br": 2.63, "Li–Br": 2.68, "Rb–Br": 3.75}, "neighbours": {"Rb": "12 Br at 3.75 Å [RbBr₁₂ cuboctahedron]", "Li": "6 Br at 2.68 Å [LiBr₆ octahedron]", "Sc": "6 Br at 2.63 Å [ScBr₆ octahedron]", "Br": "1 Sc at 2.63 Å, 1 Li at 2.68 Å and 4 Rb at 3.75 Å"}, "lowest_mixture_of_other_formulas": [{"formula": "Rb3Sc2Br9", "space_group": "P6_3/mmc", "share_of_atoms": 0.467, "formation_energy_eV_per_atom": -2.017, "structure_is_from": "the Materials Project"}, {"formula": "Rb3ScBr6", "space_group": "Pnma", "share_of_atoms": 0.333, "formation_energy_eV_per_atom": -2.027, "structure_is_by_analogy": true}, {"formula": "LiBr", "space_group": "Fm-3m", "share_of_atoms": 0.2, "formation_energy_eV_per_atom": -1.736, "structure_is_from": "the Materials Project"}], "energy_above_that_mixture_meV_per_atom": -2}, "structure": {"cell": {"a": 10.617}, "sites": [["Rb", "8c", 0.25, 0.25, 0.25], ["Li", "4a", 0, 0, 0], ["Sc", "4b", 0.5, 0.5, 0.5], ["Br", "24e", 0.2522, 0, 0]], "relaxed_in": "r²SCAN+rVV10", "before_relaxation": {"source": "a calculated one from the Alexandria database", "space_group": "Fm-3m", "cell": {"a": 10.841}, "sites": [["Rb", "8c", 0.25, 0.25, 0.25], ["Li", "4a", 0, 0, 0], ["Sc", "4b", 0.5, 0.5, 0.5], ["Br", "24e", 0.2544, 0, 0]]}}, "notes_on_the_results": {"notes": ["Through its 6 Br, Li shares corners with 6 Sc. Through its 6 Br, Sc shares corners with 6 Li. That count leaves out Rb.", "Another structure of this formula, one from OQMD in space group I4/m, lies 2 meV per atom below the crystal, which counts as a tie, and has nearly the same volume.", "No moments survive from a start with parallel spins.", "The band gap is direct, at Γ."], "on_the_method": {"known_error": "On compounds with a large volume per atom in our tests, it missed measured formation enthalpies by 0.06 eV per atom and volumes by 1.7% on average. Its competing phases and elements may have used any of our builds. Put on one zero, their energies agreed within 0.13 meV per atom in nine of ten, but about one magnetic run in fifty ended in another state."}}, "run_times": {"relaxation_and_ground_state": ["The learned potential PET-MAD, first guess at the structure, which DFT may not use (10 atoms): 17 s on 4 vCPUs (AMD EPYC).", "r²SCAN+rVV10 single point, 2 runs (10 atoms): 6 s (5×5×5 k-mesh) and 10 s (3×3×3 k-mesh, spin-polarised) on 4 vCPUs.", "r²SCAN+rVV10 relaxation (10 atoms, 3×3×3 k-mesh, 5 steps): 12 s on 4 vCPUs (Intel Xeon).", "r²SCAN+rVV10 single point with band energies, 2 runs (10 atoms, 3×3×3 k-mesh): 4 s (bands at 2 k-points) and 14 s (bands at 20 k-points) on 4 vCPUs.", "Together these used 4.2 vCPU-minutes."]}}